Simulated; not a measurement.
{"series": "HfO2 with 8 X on cation sites, in a cell of 32 formula units, stress-free", "what_changes": "the element X", "about": "These values are gathered from the members' own records, and the series may have further members that aren't given here. A pair of members is compared in the methods that have both. The methods disagree on it if two put it in opposite orders, each by more than any stated margin, and it's otherwise too close to tell if one is within that margin. Signs are counted likewise. A percentage is null where the mean size is within the margin. Agreement between methods doesn't show that they're right.", "quantities": [{"quantity": "the monoclinic (P2₁/c) phase's energy over the polar phase's, in meV per formula unit", "methods_and_checks": ["DFT, from structures that the learned potential PET-MAD proposed. Each semilocal functional has its own relaxations, and any other method is a single point on those of r²SCAN+rVV10. The nearest checks against measurements follow, for r²SCAN+rVV10. The tetragonal phase's energy over the monoclinic's at 0 K, against the heats of that change in hot HfO2 and ZrO2: 28% too high on 2 values (mark 30%); the change is 98% off. This missed our marks. Whether the dopants with which one lab found a high remanent polarisation (Y, La, Sr, Ba, Nd, Sm and Er) favour polar over monoclinic HfO2, at 6.25%, more than those with a low one (Al, Ga, In, Mg, Co and Ni): 42 of 42 pairs go the right way. This met our marks. The order within either group wasn't tested. Which way HfO2's phases move with more Y, Sr, Ba, Mg or Ce, against experiment: 5 of 6 go the right way. This met our marks. The wrong one is Mg's."], "members": [{"member": "Zr", "r²SCAN+rVV10": -41.4, "r²SCAN": -58.7, "PBEsol": -58.5, "LDA": -46.8, "HSE06": -67.5}, {"member": "Ce", "note": "No value, as the monoclinic phase distorted past our own limits for counting it as that phase."}, {"member": "Ti", "note": "The polar phase isn't kept in r²SCAN.", "r²SCAN+rVV10": -65.0, "PBEsol": -81.2, "LDA": -70.9, "HSE06": -90.4}, {"member": "Sn", "note": "The polar phase isn't kept in r²SCAN.", "r²SCAN+rVV10": -33.2, "PBEsol": -44.6, "LDA": -33.2, "HSE06": -63.9}, {"member": "Ge", "note": "No value, as the polar phase relaxed to a structure nearer to the tetragonal phase."}], "agreement": {"margin": 2.0, "all methods": {"on_each_member's_sign": {"agree": 3, "disagree": 0}, "on_each_pair's_order": {"agree": 3, "disagree": 0}}, "PBEsol against r²SCAN+rVV10": {"on_each_member's_sign": {"agree": 3, "disagree": 0}, "on_each_pair's_order": {"agree": 3, "disagree": 0}, "mean_difference": -14.9, "mean_absolute_difference_as_percent_of_the_mean_size": 32.0, "mean_absolute_difference_in_changes_between_members_as_percent_of_their_mean_size": 17.9}, "LDA against r²SCAN+rVV10": {"on_each_member's_sign": {"agree": 3, "disagree": 0}, "on_each_pair's_order": {"agree": 3, "disagree": 0}, "mean_difference": -3.77, "mean_absolute_difference_as_percent_of_the_mean_size": 8.1, "mean_absolute_difference_in_changes_between_members_as_percent_of_their_mean_size": 18.6}, "HSE06 against r²SCAN+rVV10": {"on_each_member's_sign": {"agree": 3, "disagree": 0}, "on_each_pair's_order": {"agree": 3, "disagree": 0}, "mean_difference": -27.4, "mean_absolute_difference_as_percent_of_the_mean_size": 58.9, "mean_absolute_difference_in_changes_between_members_as_percent_of_their_mean_size": 16.7}}}, {"quantity": "the tetragonal (P4₂/nmc) phase's energy over the polar phase's, in meV per formula unit", "methods_and_checks": ["DFT, from structures that the learned potential PET-MAD proposed. Each semilocal functional has its own relaxations, and any other method is a single point on those of r²SCAN+rVV10. The nearest checks against measurements follow, for r²SCAN+rVV10. The tetragonal phase's energy over the monoclinic's at 0 K, against the heats of that change in hot HfO2 and ZrO2: 28% too high on 2 values (mark 30%); the change is 98% off. This missed our marks. Whether the dopants with which one lab found a high remanent polarisation (Y, La, Sr, Ba, Nd, Sm and Er) favour polar over monoclinic HfO2, at 6.25%, more than those with a low one (Al, Ga, In, Mg, Co and Ni): 42 of 42 pairs go the right way. This met our marks. The order within either group wasn't tested. Which way HfO2's phases move with more Y, Sr, Ba, Mg or Ce, against experiment: 5 of 6 go the right way. This met our marks. The wrong one is Mg's."], "members": [{"member": "Zr", "r²SCAN+rVV10": 67.5, "r²SCAN": 69.5, "PBEsol": 62.9, "LDA": 53.7, "HSE06": 65.6}, {"member": "Ce", "note": "Its own record lists a doubt. The cell that is listed as tetragonal is so only on average. It has distorted with the cell's own period, and only 50% of the Hf and Zr that could have eight bonds keep them. An undistorted tetragonal phase would lie higher.", "r²SCAN+rVV10": 14.8, "r²SCAN": 15.1, "PBEsol": 10.2, "LDA": -0.5, "HSE06": 17.2}, {"member": "Ti", "note": "No value, as the tetragonal phase relaxed to a structure nearer to the polar phase."}, {"member": "Sn", "note": "The polar phase isn't kept in r²SCAN. Its own record lists a doubt. The cell that is listed as tetragonal is so only on average. It has distorted with the cell's own period, and only 58% of the Hf and Zr that could have eight bonds keep them. An undistorted tetragonal phase would lie higher.", "r²SCAN+rVV10": 40.1, "PBEsol": 36.3, "LDA": 40.4, "HSE06": 24.3}, {"member": "Ge", "note": "No value, as the polar phase relaxed to a structure nearer to the tetragonal phase."}], "agreement": {"margin": 2.0, "all methods": {"on_each_member's_sign": {"agree": 2, "disagree": 0, "too_close_to_tell": 1}, "on_each_pair's_order": {"agree": 3, "disagree": 0}}, "PBEsol against r²SCAN+rVV10": {"on_each_member's_sign": {"agree": 3, "disagree": 0}, "on_each_pair's_order": {"agree": 3, "disagree": 0}, "mean_difference": -4.33, "mean_absolute_difference_as_percent_of_the_mean_size": 10.6, "mean_absolute_difference_in_changes_between_members_as_percent_of_their_mean_size": 1.5}, "LDA against r²SCAN+rVV10": {"on_each_member's_sign": {"agree": 2, "disagree": 0, "too_close_to_tell": 1}, "on_each_pair's_order": {"agree": 3, "disagree": 0}, "mean_difference": -9.6, "mean_absolute_difference_as_percent_of_the_mean_size": 24.0, "mean_absolute_difference_in_changes_between_members_as_percent_of_their_mean_size": 29.6}, "HSE06 against r²SCAN+rVV10": {"on_each_member's_sign": {"agree": 3, "disagree": 0}, "on_each_pair's_order": {"agree": 3, "disagree": 0}, "mean_difference": -5.1, "mean_absolute_difference_as_percent_of_the_mean_size": 16.4, "mean_absolute_difference_in_changes_between_members_as_percent_of_their_mean_size": 34.5}, "r²SCAN against r²SCAN+rVV10": {"on_each_member's_sign": {"agree": 2, "disagree": 0}, "on_each_pair's_order": {"agree": 1, "disagree": 0}, "mean_difference": 1.15, "mean_absolute_difference_as_percent_of_the_mean_size": 2.8, "mean_absolute_difference_in_changes_between_members_as_percent_of_their_mean_size": 3.2}}}, {"quantity": "the polar phase's gap, in eV", "methods_and_checks": ["DFT, from structures that the learned potential PET-MAD proposed. Each semilocal functional has its own relaxations, and any other method is a single point on those of r²SCAN+rVV10. The gap counts a defect's level. The nearest checks against measurements follow. The HSE06 gap, against a film of Hf0.5Zr0.5O2: 6% too high on 1 value (mark 10%). This met our marks."], "members": [{"member": "Zr", "r²SCAN+rVV10": 4.67, "r²SCAN": 4.67, "PBEsol": 4.12, "LDA": 4.14, "HSE06": 5.82}, {"member": "Ce", "r²SCAN+rVV10": 2.22, "r²SCAN": 2.18, "PBEsol": 1.94, "LDA": 2.0, "HSE06": 3.76}, {"member": "Ti", "note": "The polar phase isn't kept in r²SCAN.", "r²SCAN+rVV10": 3.05, "PBEsol": 2.68, "LDA": 2.67, "HSE06": 4.3}, {"member": "Sn", "note": "The polar phase isn't kept in r²SCAN.", "r²SCAN+rVV10": 3.9, "PBEsol": 3.14, "LDA": 3.28, "HSE06": 4.96}, {"member": "Ge", "note": "No value, as the polar phase relaxed to a structure nearer to the tetragonal phase."}], "agreement": {"margin": 0.03, "all methods": {"on_each_member's_sign": {"agree": 4, "disagree": 0}, "on_each_pair's_order": {"agree": 6, "disagree": 0}}, "PBEsol against r²SCAN+rVV10": {"on_each_member's_sign": {"agree": 4, "disagree": 0}, "on_each_pair's_order": {"agree": 6, "disagree": 0}, "mean_difference": -0.49, "mean_absolute_difference_as_percent_of_the_mean_size": 14.2, "mean_absolute_difference_in_changes_between_members_as_percent_of_their_mean_size": 19.8}, "LDA against r²SCAN+rVV10": {"on_each_member's_sign": {"agree": 4, "disagree": 0}, "on_each_pair's_order": {"agree": 6, "disagree": 0}, "mean_difference": -0.438, "mean_absolute_difference_as_percent_of_the_mean_size": 12.6, "mean_absolute_difference_in_changes_between_members_as_percent_of_their_mean_size": 16.5}, "HSE06 against r²SCAN+rVV10": {"on_each_member's_sign": {"agree": 4, "disagree": 0}, "on_each_pair's_order": {"agree": 6, "disagree": 0}, "mean_difference": 1.25, "mean_absolute_difference_as_percent_of_the_mean_size": 36.1, "mean_absolute_difference_in_changes_between_members_as_percent_of_their_mean_size": 18.8}, "r²SCAN against r²SCAN+rVV10": {"on_each_member's_sign": {"agree": 2, "disagree": 0}, "on_each_pair's_order": {"agree": 1, "disagree": 0}, "mean_difference": -0.02, "mean_absolute_difference_as_percent_of_the_mean_size": 0.6, "mean_absolute_difference_in_changes_between_members_as_percent_of_their_mean_size": 1.6}}}, {"quantity": "the barrier to uniform reversal by the tetragonal structure, in meV per formula unit", "methods_and_checks": ["DFT, from structures that the learned potential PET-MAD proposed. Each semilocal functional has its own relaxations, and any other method is a single point on those of r²SCAN+rVV10. A barrier is its top over the starting state, so it leaves out the larger climb from any lower structure on the way. Barriers have no measured values. The nearest checks against measurements follow, for r²SCAN+rVV10. The steepest slope of a uniform reversal's energy against its polarisation, on the route where it's least, against the coercive fields along c of (111) HfO2 films with Ce, Y or Zr: 7.7 times as large on 5 values (mark 50%). This missed our marks. Films switch by nuclei and moving walls."], "members": [{"member": "Zr", "r²SCAN+rVV10": 73.5, "r²SCAN": 72.5, "PBEsol": 69.1, "LDA": 67.4, "HSE06": 69.8}, {"member": "Ce", "r²SCAN+rVV10": 26.1, "r²SCAN": 29.9, "PBEsol": 20.2, "LDA": 15.5, "HSE06": 25.4}, {"member": "Ti", "note": "The polar phase isn't kept in r²SCAN.", "r²SCAN+rVV10": 51.4, "PBEsol": 50.2, "LDA": 64.2, "HSE06": 32.6}, {"member": "Sn", "note": "The polar phase isn't kept in r²SCAN.", "r²SCAN+rVV10": 64.8, "PBEsol": 58.2, "LDA": 63.0, "HSE06": 51.7}, {"member": "Ge", "note": "No value, as the polar phase relaxed to a structure nearer to the tetragonal phase."}], "agreement": {"margin": 2.0, "all methods": {"on_each_member's_sign": {"agree": 4, "disagree": 0}, "on_each_pair's_order": {"agree": 5, "disagree": 0, "too_close_to_tell": 1}}, "PBEsol against r²SCAN+rVV10": {"on_each_member's_sign": {"agree": 4, "disagree": 0}, "on_each_pair's_order": {"agree": 6, "disagree": 0}, "mean_difference": -4.52, "mean_absolute_difference_as_percent_of_the_mean_size": 8.4, "mean_absolute_difference_in_changes_between_members_as_percent_of_their_mean_size": 11.4}, "LDA against r²SCAN+rVV10": {"on_each_member's_sign": {"agree": 4, "disagree": 0}, "on_each_pair's_order": {"agree": 5, "disagree": 0, "too_close_to_tell": 1}, "mean_difference": -1.42, "mean_absolute_difference_as_percent_of_the_mean_size": 14.5, "mean_absolute_difference_in_changes_between_members_as_percent_of_their_mean_size": 47.9}, "HSE06 against r²SCAN+rVV10": {"on_each_member's_sign": {"agree": 4, "disagree": 0}, "on_each_pair's_order": {"agree": 6, "disagree": 0}, "mean_difference": -9.07, "mean_absolute_difference_as_percent_of_the_mean_size": 16.8, "mean_absolute_difference_in_changes_between_members_as_percent_of_their_mean_size": 40.9}, "r²SCAN against r²SCAN+rVV10": {"on_each_member's_sign": {"agree": 2, "disagree": 0}, "on_each_pair's_order": {"agree": 1, "disagree": 0}, "mean_difference": 1.4, "mean_absolute_difference_as_percent_of_the_mean_size": 4.8, "mean_absolute_difference_in_changes_between_members_as_percent_of_their_mean_size": 10.1}}}, {"quantity": "the barrier to uniform reversal across the cation planes, in meV per formula unit", "methods_and_checks": ["DFT, from structures that the learned potential PET-MAD proposed. Each semilocal functional has its own relaxations, and any other method is a single point on those of r²SCAN+rVV10. A barrier is its top over the starting state, so it leaves out the larger climb from any lower structure on the way. Barriers have no measured values. The nearest checks against measurements follow, for r²SCAN+rVV10. The steepest slope of a uniform reversal's energy against its polarisation, on the route where it's least, against the coercive fields along c of (111) HfO2 films with Ce, Y or Zr: 7.7 times as large on 5 values (mark 50%). This missed our marks. Films switch by nuclei and moving walls."], "members": [{"member": "Zr", "r²SCAN+rVV10": 157.8, "r²SCAN": 171.7, "PBEsol": 161.4, "LDA": 157.2, "HSE06": 190.8}, {"member": "Ce", "r²SCAN+rVV10": 149.1, "r²SCAN": 161.3, "PBEsol": 153.7, "LDA": 152.9, "HSE06": 179.7}, {"member": "Ti", "note": "The polar phase isn't kept in r²SCAN.", "r²SCAN+rVV10": 119.2, "PBEsol": 118.5, "LDA": 116.4, "HSE06": 143.0}, {"member": "Sn", "note": "The polar phase isn't kept in r²SCAN.", "r²SCAN+rVV10": 167.8, "PBEsol": 167.6, "LDA": 161.4, "HSE06": 201.4}, {"member": "Ge", "note": "No value, as the polar phase relaxed to a structure nearer to the tetragonal phase."}], "agreement": {"margin": 2.0, "all methods": {"on_each_member's_sign": {"agree": 4, "disagree": 0}, "on_each_pair's_order": {"agree": 6, "disagree": 0}}, "PBEsol against r²SCAN+rVV10": {"on_each_member's_sign": {"agree": 4, "disagree": 0}, "on_each_pair's_order": {"agree": 6, "disagree": 0}, "mean_difference": 1.82, "mean_absolute_difference_as_percent_of_the_mean_size": 1.5, "mean_absolute_difference_in_changes_between_members_as_percent_of_their_mean_size": 12.8}, "LDA against r²SCAN+rVV10": {"on_each_member's_sign": {"agree": 4, "disagree": 0}, "on_each_pair's_order": {"agree": 6, "disagree": 0}, "mean_difference": -1.5, "mean_absolute_difference_as_percent_of_the_mean_size": 2.3, "mean_absolute_difference_in_changes_between_members_as_percent_of_their_mean_size": 21.2}, "HSE06 against r²SCAN+rVV10": {"on_each_member's_sign": {"agree": 4, "disagree": 0}, "on_each_pair's_order": {"agree": 6, "disagree": 0}, "mean_difference": 30.2, "mean_absolute_difference_as_percent_of_the_mean_size": 20.4, "mean_absolute_difference_in_changes_between_members_as_percent_of_their_mean_size": 20.6}, "r²SCAN against r²SCAN+rVV10": {"on_each_member's_sign": {"agree": 2, "disagree": 0}, "on_each_pair's_order": {"agree": 1, "disagree": 0}, "mean_difference": 13.0, "mean_absolute_difference_as_percent_of_the_mean_size": 8.5, "mean_absolute_difference_in_changes_between_members_as_percent_of_their_mean_size": 19.5}}}, {"quantity": "the barrier on the lowest free path found, in meV per formula unit", "methods_and_checks": ["DFT, from structures that the learned potential PET-MAD proposed. Each semilocal functional has its own relaxations, and any other method is a single point on those of r²SCAN+rVV10. A barrier is its top over the starting state, so it leaves out the larger climb from any lower structure on the way. On a free path the rows of atoms needn't reverse in step, so its barrier depends on the cell's size. The main method is r²SCAN+rVV10. The other methods have only the saddle that is highest in the main one. Barriers have no measured values. The nearest checks against measurements follow, for r²SCAN+rVV10. The steepest slope of a uniform reversal's energy against its polarisation, on the route where it's least, against the coercive fields along c of (111) HfO2 films with Ce, Y or Zr: 7.7 times as large on 5 values (mark 50%). This missed our marks. Films switch by nuclei and moving walls."], "members": [{"member": "Zr", "r²SCAN+rVV10": 59.3, "r²SCAN": 63.9, "PBEsol": 58.6, "LDA": 58.3}, {"member": "Ce", "r²SCAN+rVV10": 19.2, "r²SCAN": 20.7, "PBEsol": 13.7, "LDA": 7.9, "HSE06": 19.8}, {"member": "Ti", "note": "No value, for a reason that its own record gives."}, {"member": "Sn", "note": "No value, for a reason that its own record gives."}, {"member": "Ge", "note": "No value, as the polar phase relaxed to a structure nearer to the tetragonal phase."}]}, {"quantity": "the polarisation that reverses by the tetragonal structure, in μC/cm²", "methods_and_checks": ["DFT, from structures that the learned potential PET-MAD proposed. Each semilocal functional has its own relaxations, and any other method is a single point on those of r²SCAN+rVV10. The nearest checks against measurements follow, for r²SCAN+rVV10. The polarisation by the tetragonal route, against spontaneous ones inferred from Y-doped HfO2 films: 12% off on 3 values (mark 20%). This met our marks. That polarisation, against √3 times the remanent one of (111) HfO2 films with Ce, Y or Zr: 2.1 times as large on 5 values (mark 20%); the changes are 46% off; 2 of 2 go the right way. This missed our marks. A remanent value counts only the part of a film that is polar and switches."], "members": [{"member": "Zr", "r²SCAN+rVV10": 53.8, "r²SCAN": 52.1, "PBEsol": 54.4, "LDA": 56.8}, {"member": "Ce", "r²SCAN+rVV10": 41.4, "r²SCAN": 39.8, "PBEsol": 40.6, "LDA": 41.1}, {"member": "Ti", "note": "The polar phase isn't kept in r²SCAN.", "r²SCAN+rVV10": 53.2, "PBEsol": 54.5, "LDA": 59.6}, {"member": "Sn", "note": "The polar phase isn't kept in r²SCAN.", "r²SCAN+rVV10": 44.7, "PBEsol": 45.1, "LDA": 50.4}, {"member": "Ge", "note": "No value, as the polar phase relaxed to a structure nearer to the tetragonal phase."}], "agreement": {"margin": 0.3, "all methods": {"on_each_member's_sign": {"agree": 4, "disagree": 0}, "on_each_pair's_order": {"agree": 5, "disagree": 1}}, "PBEsol against r²SCAN+rVV10": {"on_each_member's_sign": {"agree": 4, "disagree": 0}, "on_each_pair's_order": {"agree": 5, "disagree": 0, "too_close_to_tell": 1}, "mean_difference": 0.375, "mean_absolute_difference_as_percent_of_the_mean_size": 1.6, "mean_absolute_difference_in_changes_between_members_as_percent_of_their_mean_size": 14.2}, "LDA against r²SCAN+rVV10": {"on_each_member's_sign": {"agree": 4, "disagree": 0}, "on_each_pair's_order": {"agree": 5, "disagree": 1}, "mean_difference": 3.7, "mean_absolute_difference_as_percent_of_the_mean_size": 8.0, "mean_absolute_difference_in_changes_between_members_as_percent_of_their_mean_size": 49.9}, "r²SCAN against r²SCAN+rVV10": {"on_each_member's_sign": {"agree": 2, "disagree": 0}, "on_each_pair's_order": {"agree": 1, "disagree": 0}, "mean_difference": -1.65, "mean_absolute_difference_as_percent_of_the_mean_size": 3.5, "mean_absolute_difference_in_changes_between_members_as_percent_of_their_mean_size": 0.8}}}, {"quantity": "the polarisation that reverses across the cation planes, in μC/cm²", "methods_and_checks": ["DFT, from structures that the learned potential PET-MAD proposed. Each semilocal functional has its own relaxations, and any other method is a single point on those of r²SCAN+rVV10. The nearest checks against measurements follow, for r²SCAN+rVV10. The polarisation by the tetragonal route, against spontaneous ones inferred from Y-doped HfO2 films: 12% off on 3 values (mark 20%). This met our marks. That polarisation, against √3 times the remanent one of (111) HfO2 films with Ce, Y or Zr: 2.1 times as large on 5 values (mark 20%); the changes are 46% off; 2 of 2 go the right way. This missed our marks. A remanent value counts only the part of a film that is polar and switches."], "members": [{"member": "Zr", "r²SCAN+rVV10": 67.8, "r²SCAN": 68.9, "PBEsol": 67.3, "LDA": 67.0}, {"member": "Ce", "r²SCAN+rVV10": 75.5, "r²SCAN": 76.5, "PBEsol": 76.7, "LDA": 78.4}, {"member": "Ti", "note": "The polar phase isn't kept in r²SCAN.", "r²SCAN+rVV10": 71.3, "PBEsol": 70.4, "LDA": 67.8}, {"member": "Sn", "note": "The polar phase isn't kept in r²SCAN.", "r²SCAN+rVV10": 76.0, "PBEsol": 75.7, "LDA": 73.2}, {"member": "Ge", "note": "No value, as the polar phase relaxed to a structure nearer to the tetragonal phase."}], "agreement": {"margin": 0.3, "all methods": {"on_each_member's_sign": {"agree": 4, "disagree": 0}, "on_each_pair's_order": {"agree": 5, "disagree": 1}}, "PBEsol against r²SCAN+rVV10": {"on_each_member's_sign": {"agree": 4, "disagree": 0}, "on_each_pair's_order": {"agree": 5, "disagree": 1}, "mean_difference": -0.125, "mean_absolute_difference_as_percent_of_the_mean_size": 1.0, "mean_absolute_difference_in_changes_between_members_as_percent_of_their_mean_size": 22.6}, "LDA against r²SCAN+rVV10": {"on_each_member's_sign": {"agree": 4, "disagree": 0}, "on_each_pair's_order": {"agree": 5, "disagree": 1}, "mean_difference": -1.05, "mean_absolute_difference_as_percent_of_the_mean_size": 3.4, "mean_absolute_difference_in_changes_between_members_as_percent_of_their_mean_size": 73.6}, "r²SCAN against r²SCAN+rVV10": {"on_each_member's_sign": {"agree": 2, "disagree": 0}, "on_each_pair's_order": {"agree": 1, "disagree": 0}, "mean_difference": 1.05, "mean_absolute_difference_as_percent_of_the_mean_size": 1.5, "mean_absolute_difference_in_changes_between_members_as_percent_of_their_mean_size": 1.3}}}]}